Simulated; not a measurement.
{"formula": "SrZrBi2", "space_group": "R-3m", "property": "optical response and colour of a metal", "method": {"name": "r²SCAN+rVV10", "program": "dft", "known_error": "In our tests on 21 metals, its reflectance near 633 nm missed the measured one by 4 percentage points in the median, but by 19 to 28 in copper, TiN and AuAl₂, and in an earlier test by 38 in VN."}, "notes": ["The spectrum is that of independent particles, without local fields or spin–orbit coupling. The free electrons' damping isn't calculated, but taken as 0.1 eV. The transitions between bands are smeared by 0.1 eV, and their lifetimes, which would smooth peaks and dips, are left out.", "A reflectance is a flat surface's at normal incidence, and the colour is that of its mirror reflection in daylight. They and ε are means over polarisations. The film is free-standing and has that mean ε, and the sunlight is AM1.5G. The sphere is far smaller than the wavelength, and a value for a range is a mean over photon energy. The dip is the lowest clear local minimum from 390 to 750 nm, and its place is only rough.", "The lowest plasmon is taken as the first energy at which ε₁ rises through zero with an ε₂ under 2, or under 5 if that zero is sharp. The strongest peak of energy loss can lie far higher. Over 8 eV ε₁ often grazes zero, so the plasmon can be many eV wide, and another zero could have counted. Its energy hasn't been tested against measurement."], "values": {"unscreened_plasma_energy_of_free_electrons_eV": 2.37, "least_unscreened_plasma_energy_over_polarisations_eV": 1.93, "polarisation_of_plasmon_and_onset": "across c", "lowest_plasmon_eV": 11.88, "interband_onset_eV": null, "reflectance_percent": {"450 nm": 40, "550 nm": 34, "633 nm": 33, "650 nm": 34}, "permittivity_at_633_nm": {"ε1": 4.9, "ε2": 8.1}, "dip_in_reflectance": {"wavelength_nm": 570, "reflectance_percent": 32}, "interband_ε2": {"0.5 eV": 4.8, "0.75 eV": 20, "1 eV": 24, "1.25 eV": 22, "1.5 eV": 18, "2 eV": 8.1, "3 eV": 10, "5 eV": 8.7}, "colour_CIELAB": {"L*": 65, "a*": 0, "b*": -7, "C*": 7}, "sunlight_absorbed_by_an_opaque_piece_percent": 56, "daylight_through_a_10_nm_film_percent": 43, "width_of_hyperbolic_range_eV": 0.0, "absorption_of_a_small_sphere_in_water_um2_per_um3": {"400 to 700 nm": 14, "700 to 1350 nm": 6.7}, "mean_interband_ε2_from_800_to_2500_nm": 19}, "structure": {"cell": {"a": 4.363, "c": 23.074}, "sites": [["Sr", "3a", 0, 0, 0], ["Zr", "3b", 0, 0, 0.5], ["Bi", "6c", 0, 0, 0.2391]], "relaxed_in": "r²SCAN+rVV10", "starting_structure": "a calculated one from the Alexandria database"}, "ground_state": {"method": "r²SCAN+rVV10", "program": "dft", "energy_above_hull_meV_per_atom": 0, "magnetic_order": "none"}, "notes_on_the_results": {"notes": ["The free electrons' plasma energy is 2.37 eV (2.6 across c and 1.9 along c). The plasmon is given for light polarised across c, where the crystal conducts best. That polarisation's ε₁ first rises through zero at 0.46 eV, but with an ε₂ of 11 that is too damped to count as a plasmon. The lowest zero that is sharp, or has little loss, is the plasmon at 11.88 eV.", "Up to 8 eV, the mean ε₂ of the transitions between bands has local peaks of 24 at 1.0 eV, 14 at 4.0 eV and 6.8 at 6.4 eV. For light polarised across c, the ε₂ of the transitions between bands is already over 1 at 0.3 eV, the lowest energy that is looked at, so no onset is given. A clear window, in which it stays under 1 just above the plasmon, is looked for only where the plasmon lies under 5 eV.", "At 633 nm, depending on the polarisation, it reflects 32% across c and 35% along c, a contrast of 2 points by the unrounded values.", "Between 0.5 and 5 eV, a small sphere of it in water absorbs with its most prominent peak at 1.80 eV, where its cross-section for each volume is 16 μm² per μm³ and ε is −0.72 + 8.5i for the polarisation that absorbs most. By 5 eV that cross-section has risen further, to 61. The sphere's plasmon needs ε₁ near −3.5 and a small ε₂.", "From 1.39 eV to 1.82 eV, ε₁ is negative for one polarisation and positive for another, and that is the widest of several such stretches. But to count as hyperbolic it has to be larger in size than ε₂ in both, and no such range is 0.05 eV wide. Within that stretch it comes nearest at 1.64 eV, where ε is −5.1 + 13i across c and 8.0 + 10i along c.", "The remaining notes are on the crystal's structure and ground state.", "Spin–orbit coupling takes the ground state's density of states at the Fermi level from 0.21 to 0.26 per eV per atom."]}, "run_times": {"this_property": ["r²SCAN+rVV10 single point with independent-particle optics (4 atoms, 500 k-points, 72 bands, k·p interpolation between the k-points): 46 s on 4 vCPUs (AMD EPYC)."]}}